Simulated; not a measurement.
{"formula": "AgCuZnSnSe4", "space_group": "I-4", "property": "shifts of the vibrations at Γ with pressure", "method": {"name": "harmonic modes at Γ, from force constants by displacements in r²SCAN+rVV10, in cells with 1% less and more volume, with the shape and atoms relaxed", "program": "The DFT code, with our own scripts for the modes and their slopes", "known_error": "In our tests on 14 insulators without moments, half of 62 measured slopes, all under 10 cm⁻¹ per GPa, were met within 0.4, and nine in ten within 1.1."}, "notes": ["A Grüneisen parameter is −d ln ν/d ln V, and a slope is that times the frequency over the bulk modulus, both at zero pressure and 0 K.", "Under 50 cm⁻¹ neither a Grüneisen parameter nor a slope counts as a value, since a small error in the forces can change them much.", "In our tests, two codes' Grüneisen parameters differed by up to 0.15 for lines above 170 cm⁻¹, and mostly by up to 0.4 for those from 90 to 150, and none under 90 was compared. For a line near 90 cm⁻¹ that pressure softens fast, they were −5.9 and −4.4.", "Polar modes are taken at their transverse frequencies.", "The values leave out spin–orbit coupling.", "The remaining notes are on the crystal's structure and ground state.", "r²SCAN+rVV10 puts Cu's and Ag's filled d levels too high, so such a compound's gap is typically 0.6 to 1.1 eV too narrow, and can close."], "values": {"highest_mode_slope_cm-1_per_GPa": 5.8, "highest_mode_gruneisen_parameter": 1.61, "least_gruneisen_parameter_of_modes_from_50_cm-1": -0.7, "modes": [{"frequency_cm-1": 38, "symmetry": "E", "allowed_in": "Raman and infrared", "gruneisen_parameter": null, "slope_cm-1_per_GPa": null, "kinetic_energy_and_motion": "Ag 40%, Se 32%, Cu 18%"}, {"frequency_cm-1": 52, "symmetry": "B", "allowed_in": "Raman and infrared", "gruneisen_parameter": -0.5, "slope_cm-1_per_GPa": -0.5, "kinetic_energy_and_motion": "Ag 52%, Se 23%, Zn 19%"}, {"frequency_cm-1": 75, "symmetry": "B", "allowed_in": "Raman and infrared", "gruneisen_parameter": -0.3, "slope_cm-1_per_GPa": -0.4, "kinetic_energy_and_motion": "Cu 39%, Se 30%, Sn 27%"}, {"frequency_cm-1": 75, "symmetry": "E", "allowed_in": "Raman and infrared", "gruneisen_parameter": -0.7, "slope_cm-1_per_GPa": -0.8, "kinetic_energy_and_motion": "Se 34%, Zn 28%, Sn 21%"}, {"frequency_cm-1": 134, "symmetry": "E", "allowed_in": "Raman and infrared", "gruneisen_parameter": 2.0, "slope_cm-1_per_GPa": 4.4, "kinetic_energy_and_motion": "Cu 32%, Ag 30%, Se 19%"}, {"frequency_cm-1": 148, "symmetry": "B", "allowed_in": "Raman and infrared", "gruneisen_parameter": 1.6, "slope_cm-1_per_GPa": 3.9, "kinetic_energy_and_motion": "Zn 31%, Se 26%, Ag 23%"}, {"frequency_cm-1": 166, "symmetry": "A", "allowed_in": "Raman", "gruneisen_parameter": 1.6, "slope_cm-1_per_GPa": 4.3, "kinetic_energy_and_motion": "Se 100%"}, {"frequency_cm-1": 172, "symmetry": "B", "allowed_in": "Raman and infrared", "gruneisen_parameter": 2.62, "slope_cm-1_per_GPa": 7.3, "kinetic_energy_and_motion": "Se 53%, Cu 38%; stretches Cu–Se"}, {"frequency_cm-1": 174, "symmetry": "A", "allowed_in": "Raman", "gruneisen_parameter": 1.67, "slope_cm-1_per_GPa": 4.7, "kinetic_energy_and_motion": "Se 100%"}, {"frequency_cm-1": 176, "symmetry": "E", "allowed_in": "Raman and infrared", "gruneisen_parameter": 2.32, "slope_cm-1_per_GPa": 6.6, "kinetic_energy_and_motion": "Se 57%, Cu 24%; stretches Cu–Se"}, {"frequency_cm-1": 190, "symmetry": "A", "allowed_in": "Raman", "gruneisen_parameter": 1.39, "slope_cm-1_per_GPa": 4.2, "kinetic_energy_and_motion": "Se 100%"}, {"frequency_cm-1": 208, "symmetry": "E", "allowed_in": "Raman and infrared", "gruneisen_parameter": 2.0, "slope_cm-1_per_GPa": 6.7, "kinetic_energy_and_motion": "Se 53%, Zn 39%; stretches Zn–Se"}, {"frequency_cm-1": 219, "symmetry": "B", "allowed_in": "Raman and infrared", "gruneisen_parameter": 1.64, "slope_cm-1_per_GPa": 5.8, "kinetic_energy_and_motion": "Se 55%, Zn 23%, Sn 21%"}, {"frequency_cm-1": 219, "symmetry": "E", "allowed_in": "Raman and infrared", "gruneisen_parameter": 1.43, "slope_cm-1_per_GPa": 5.0, "kinetic_energy_and_motion": "Se 59%, Sn 40%"}, {"frequency_cm-1": 221, "symmetry": "B", "allowed_in": "Raman and infrared", "gruneisen_parameter": 1.61, "slope_cm-1_per_GPa": 5.8, "kinetic_energy_and_motion": "Se 65%, Sn 18%, Zn 16%; stretches Zn–Se"}], "bulk_modulus_GPa": 62, "percent_change_of_axes_for_1_percent_of_volume": {"a": 0.34, "c": 0.33}}, "structure": {"cell": {"a": 5.804, "c": 11.531}, "sites": [["Ag", "2a", 0, 0, 0], ["Cu", "2c", 0, 0.5, 0.25], ["Zn", "2b", 0, 0, 0.5], ["Sn", "2d", 0, 0.5, 0.75], ["Se", "8g", 0.2257, 0.2497, 0.3727]], "relaxed_in": "r²SCAN+rVV10", "starting_structure": "a calculated one from the Open Quantum Materials Database"}, "ground_state": {"method": "r²SCAN+rVV10", "program": "dft", "energy_above_hull_meV_per_atom": 21, "magnetic_order": "none"}, "notes_on_the_results": {"notes": ["A separate calculation of its harmonic spectrum, by frozen waves, found no imaginary mode at its own wavevectors."]}, "run_times": {"this_property": ["r²SCAN+rVV10 relaxation in a fixed cell, 5 runs (8 atoms, 200 k-points): from 8 s (1 step) to 14 s (3 steps) on 16 vCPUs, summing to 54 s.", "r²SCAN+rVV10 finite-difference Γ-point phonons with their ground state, 4 runs (8 atoms): from 2.1 min (200 k-points) to 6.2 min (800 k-points) on 16 vCPUs (AMD EPYC), summing to 20 min.", "Together these used 5.7 vCPU-hours."]}}